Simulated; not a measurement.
{"formula": "Sn2TeSe6", "space_group": "C2/m", "property": "point defect", "of": {"defect": "Se vacancy", "site": ["Se", "4i", 0.1725, 0, 0.0898]}, "method": {"name": "HSE06 supercell at one k-point, with the atoms held where r²SCAN+rVV10 left them after a search in PBEsol, and corrected for its size", "program": "VASP 6.6.1, with our DFT code for the band gap and the permittivities, our DFT code for the step to the valence-band top, and pydefect 0.10.1 for the correction", "known_error": "Seven anion vacancies' levels were 0.5 eV from measured ones on average. Any check of this hybrid's levels against measurement, here or in the notes, used r²SCAN's step from the supercell's highest filled level to the valence-band top. None was repeated with the hybrid's own step, which is used here. That step is calculated in our DFT code, and is taken to be the same in VASP."}, "notes": ["Charges from +2 to 0 were calculated, in a supercell of 54 atoms whose images lie 11.6 Å apart. There, at one mean-value k-point, away from Γ, VASP relaxed nine defect structures with PBEsol, and then, with r²SCAN+rVV10, the best at each charge that the defect held. A relaxation stops, often at its first step in the second functional, once it is predicted to gain under 4 meV more in the first or 8 meV in the second, and that gain is counted. One that runs out of steps may have up to 50 meV left. The size correction (after Kumagai and Oba) uses a static permittivity of 9 to 66 by axis. Of three sites it is on the one that is lowest at a charge of +2, by 0.11 and 0.15 eV in PBEsol. Its other charges were started only there, and on another site its levels may differ."], "caution": "Some of these results are doubtful; see the notes after them.", "structure": {"cell": {"a": 16.674, "b": 3.864, "c": 7.734, "beta": 103.06}, "sites": [["Sn", "4i", 0.3327, 0, 0.6649], ["Te", "2a", 0, 0, 0], ["Se", "4i", 0.1725, 0, 0.0898], ["Se", "4i", 0.166, 0, 0.5824], ["Se", "4i", 0.5002, 0, 0.7376]], "relaxed_in": "r²SCAN+rVV10", "starting_structure": "a calculated one from the Alexandria database"}, "values": {"host_band_gap_eV": 0.59, "stable_charges": [2, 0], "further_charges_may_be_stable": true, "transition_levels": [{"charges": "+2/0", "above_valence_band_eV": 0.35, "below_conduction_band_eV": 0.24}]}, "ground_state": {"method": "r²SCAN+rVV10", "program": "our DFT code", "energy_above_hull_meV_per_atom": 8, "magnetic_order": "none"}, "notes_on_the_results": {"notes": ["VASP then ran HSE06 on three of the defect's structures and on the perfect cell, with the atoms held. Those are the states that were stable in r²SCAN or might become so, and the hybrid hasn't tested any other charge. The valence-band top is the perfect cell's highest level, moved by HSE06's own step from its k-point to the true top, and the gap of 0.6 eV is HSE06's by our DFT code. These values leave out spin–orbit coupling, which hardly changes the ground state's gap. The step from the perfect cell's highest filled level to the valence-band top is 0.41 eV, by two HSE06 runs in our DFT code on r²SCAN+rVV10's structures: the perfect supercell at its one k-point, and the crystal's own cell on a k-mesh. Having only one k-point shifts that level, usually downwards through the exact exchange, and counting the step from it cancels that error.", "As the Fermi level rises through the gap, the defect's charge seems to go from +2 to 0. (+2/0) lies 0.35 eV above the valence-band top and 0.24 eV below the conduction-band bottom. It takes more than one electron at once (negative U), and there the charge +1 lies 0.12 eV higher. No negative state was found to be stable in the gap.", "Counting from the valence-band top, the study from r²SCAN+rVV10's energies, in the same gap, has (+2/0) at 0.29 eV.", "At a charge of +2, its 2 nearest Sn (at first 2.72 Å away) move about 0.35 Å outwards, and its nearest Te (at first 2.80 Å away) moves about 0.05 Å inwards. At a charge of 0, its 2 nearest Sn (at first 2.72 Å away) move by up to 0.5 Å outwards and 0.3 Å inwards, and its nearest Te (at first 2.80 Å away) moves about 0.1 Å inwards.", "No run was made at a negative charge, since the search stops where PBEsol shows no level of the defect's own for more electrons, so such a state isn't ruled out.", "The study in r²SCAN has these doubts, which the hybrid hasn't tested. A separate search, for the crystal's doping limits, found this defect lower, with a formation energy at the valence-band top of 2.52 eV at a charge of −2, though perhaps on another site. So a stable charge or a level may be missing or wrong here.", "The remaining notes are on the crystal's structure and ground state.", "In r²SCAN+rVV10, a gap as narrow as this crystal's is often half the real one, or less."]}, "run_times": {"this_property": ["Our DFT code, r²SCAN single point, 2 runs (9 atoms): 8 s (36 k-points) and 15 s (160 k-points) on 4 vCPUs (AMD EPYC).", "Our DFT code, r²SCAN single point with band energies (9 atoms, 96 k-points, bands at 170 k-points): 19 s on 16 vCPUs (AMD EPYC).", "Our DFT code, r²SCAN single point with band energies (9 atoms, 96 k-points, bands at 53 k-points): 19 s on 4 vCPUs (AMD EPYC).", "Our DFT code, HSE06 single point with band energies (9 atoms, 80 k-points, bands at 6 k-points): 4.0 min on 16 vCPUs (Intel Xeon).", "Our DFT code, r²SCAN single point with band energies (9 atoms, 96 k-points, bands at 4 k-points): 20 s on 4 vCPUs (Intel Xeon).", "Our DFT code, r²SCAN DFPT Γ-point phonons, permittivity and Born charges with their ground state (9 atoms, 96 k-points, 288-point k-mesh for the density and further k-points of its own for the field's response): 4.3 min on 16 vCPUs (Intel Xeon).", "pydefect, finite-size charge corrections, 10 runs: 2 to 3 s each on 4 vCPUs, summing to 24 s.", "Our DFT code, HSE06 single point of the perfect supercell for the step to the valence-band top (54 atoms, 1 k-point): 12 s on 16 vCPUs (Intel Xeon).", "Our DFT code, HSE06 single point with band edges for the step to the valence-band top (9 atoms, 84 k-points): 11 s on 16 vCPUs (Intel Xeon).", "Its runs, timed or not, include those on the perfect crystal, and the semilocal search for the defect's structures."]}}